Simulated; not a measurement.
{"material": "Al₀.₁₂₅Ga₀.₈₇₅N/In₀.₁₈₇₅Al₀.₂₅Ga₀.₅₆₂₅N on Al₀.₁₂₅Ga₀.₈₇₅N(10−10)", "family": "junctions of wurtzite nitrides and oxides", "design": {"substrate": "Al0.125Ga0.875N", "face": "10-10", "first": "Al0.125Ga0.875N", "second": "In0.1875Al0.25Ga0.5625N"}, "junction": "Al₀.₁₂₅Ga₀.₈₇₅N/In₀.₁₈₇₅Al₀.₂₅Ga₀.₅₆₂₅N on Al₀.₁₂₅Ga₀.₈₇₅N(10−10)", "substrate": "Al0.125Ga0.875N", "face": "10-10", "method": "VASP. Each layer is strained to the substrate's lattice and relaxed in r²SCAN+rVV10. Its band edges are HSE06's, plus the shift that spin–orbit coupling gives the valence edge in r²SCAN. A superlattice of the two, relaxed in r²SCAN, lines them up. An alloy's conduction edge is the centre of its lowest unfolded valley.", "check_against_measurements": {"summary": "Against ten measured wurtzite junctions, all with GaN or ZnO as one side, changes in the barrier for holes were worse than predicting none. That comes from ScAlN on GaN, which missed a second-hand value (Jin et al., 2020, as quoted by Lonergan et al., 2026) by 0.79 eV. Our DFT code gives the same barrier within 0.01, and the cause is unchecked. Scandium was left out of these rules after that was seen. The other nine missed by 0.07 on average, where their measured barriers average only 0.11 and none is over 0.25, so they miss the bar too. Of four barriers for electrons, two came out at about half the measured value, and one at over twice it. Larger barriers are unchecked, and the gaps weren't scored.", "properties": {"barrier for electrons": {"bar": "missed, with only four measured junctions against the six needed, which were 0.18 eV off on barriers that average 0.33", "least_change_taken_as_resolved": "0.35 eV"}, "barrier for holes": {"bar": "missed, with an error in a change of 0.25 eV, or 0.09 without one junction with scandium, where predicting no change has 0.17 and the bar is half of that", "least_change_taken_as_resolved": "0.35 eV"}}, "failed": {"barrier for holes, counting one junction with scandium, which was then left out of the family": "an error in a change of 0.25 eV, against a bar of 0.09 and 0.17 for predicting no change"}}, "limits": "The atoms are at rest and the interfaces abrupt. Each layer is taken as coherent and uniform, whether or not it could be grown so. This method's gaps are mostly too small, by up to about 0.3 eV in cubic III–V compounds, 0.5 in cubic II–VI ones and 0.9 in ZnO, so it can close a narrow gap that is really open. An alloy's small cell can split its top valence bands without any strain, which lifts its valence edge. The small cell also mixes the valleys, so the conduction edge can lie 0.3 eV above the cell's lowest level, and is then uncertain by about 0.1. ", "definition": "A barrier is the step in energy that a carrier meets in passing from the first layer into the second, as the mean of the superlattice's two interfaces. For electrons it is the second layer's conduction edge less the first's, and for holes the first layer's valence edge less the second's.", "barriers_eV": {"HSE06": {"electrons": -0.351, "holes": -0.05}, "HSE06 with spin–orbit coupling": {"electrons": -0.351, "holes": -0.05}}, "alignment_as_calculated": "of type I, with both carriers in the second layer, though its smaller barrier is near enough to zero for the method's error to change the type", "first_layer": {"material": "Al0.125Ga0.875N", "cell": "one special quasirandom structure of 32 atoms", "unstrained_a_by_Vegards_law_A": 3.172, "mean_strain_in_plane_percent": 0.0, "strain_along_growth_axis_percent": -0.02, "mean_tensile_stress_in_plane_GPa": -0.1, "mean_bond_lengths_A": {"Al–N": 1.895, "Ga–N": 1.946}, "band_gap_eV": {"HSE06": 3.496, "HSE06 with spin–orbit coupling": 3.496}, "HSE06_valleys_above_conduction_edge_eV": {"Γ": [0.0], "U": [2.0, 2.0, 2.0], "K": [2.79], "M": [2.91, 2.91, 2.91]}, "r2SCAN_splitting_of_top_two_valence_bands_by_strain_and_the_cells_low_symmetry_eV": 0.008, "structure_before_relaxing": {"cell_A": [[10.31, 0.0, 0.0], [0.0, 6.344, 0.0], [0.0, -3.172, 5.494]], "symbols": ["Al", "N", "Ga", "N", "Ga", "N", "Al", "N", "Ga", "N", "Ga", "N", "Ga", "N", "Ga", "N", "Ga", "N", "Ga", "N", "Ga", "N", "Ga", "N", "Ga", "N", "Ga", "N", "Ga", "N", "Ga", "N"], "positions_A": [[1.289, -0.0, 1.831], [3.222, -0.0, 1.831], [3.866, 1.586, 0.916], [0.644, 1.586, 0.916], [1.289, -1.586, 4.578], [3.222, -1.586, 4.578], [3.866, -0.0, 3.663], [0.644, -0.0, 3.663], [1.289, 3.172, 1.831], [3.222, 3.172, 1.831], [3.866, 4.758, 0.916], [0.644, 4.758, 0.916], [1.289, 1.586, 4.578], [3.222, 1.586, 4.578], [3.866, 3.172, 3.663], [0.644, 3.172, 3.663], [6.444, -0.0, 1.831], [8.377, -0.0, 1.831], [9.021, 1.586, 0.916], [5.799, 1.586, 0.916], [6.444, -1.586, 4.578], [8.377, -1.586, 4.578], [9.021, -0.0, 3.663], [5.799, -0.0, 3.663], [6.444, 3.172, 1.831], [8.377, 3.172, 1.831], [9.021, 4.758, 0.916], [5.799, 4.758, 0.916], [6.444, 1.586, 4.578], [8.377, 1.586, 4.578], [9.021, 3.172, 3.663], [5.799, 3.172, 3.663]]}, "structure_after_relaxing": {"cell_A": [[10.31, 0.0, 0.0], [0.0, 6.344, 0.0], [0.0, -3.172, 5.493]], "symbols": ["Al", "N", "Ga", "N", "Ga", "N", "Al", "N", "Ga", "N", "Ga", "N", "Ga", "N", "Ga", "N", "Ga", "N", "Ga", "N", "Ga", "N", "Ga", "N", "Ga", "N", "Ga", "N", "Ga", "N", "Ga", "N"], "positions_A": [[1.292, 0.0, 1.834], [3.191, -0.0, 1.872], [3.851, 1.579, 0.919], [0.674, 1.548, 0.934], [1.293, -1.582, 4.577], [3.246, -1.552, 4.558], [3.845, -0.0, 3.656], [0.669, 0.0, 3.621], [1.283, 3.172, 1.83], [3.226, 3.172, 1.832], [3.851, 4.765, 0.919], [0.674, 4.796, 0.934], [1.293, 1.582, 4.577], [3.246, 1.552, 4.558], [3.861, 3.172, 3.664], [0.653, 3.172, 3.665], [6.43, 0.0, 1.838], [8.376, -0.0, 1.833], [9.026, 1.582, 0.916], [5.8, 1.584, 0.916], [6.429, -1.577, 4.574], [8.382, -1.581, 4.578], [9.028, -0.0, 3.659], [5.742, 0.0, 3.659], [6.439, 3.172, 1.829], [8.391, 3.172, 1.827], [9.026, 4.762, 0.916], [5.8, 4.76, 0.916], [6.429, 1.577, 4.574], [8.382, 1.581, 4.578], [9.015, 3.172, 3.664], [5.809, 3.172, 3.662]]}}, "second_layer": {"material": "In0.1875Al0.25Ga0.5625N", "cell": "one special quasirandom structure of 32 atoms", "unstrained_a_by_Vegards_law_A": 3.229, "mean_strain_in_plane_percent": -1.58, "strain_along_growth_axis_percent": 1.16, "mean_tensile_stress_in_plane_GPa": -6.3, "mean_bond_lengths_A": {"Al–N": 1.894, "Ga–N": 1.949, "In–N": 2.093}, "band_gap_eV": {"HSE06": 3.094, "HSE06 with spin–orbit coupling": 3.095}, "HSE06_valleys_above_conduction_edge_eV": {"Γ": [0.0], "U": [2.2, 2.28, 2.2], "M": [2.84, 3.29, 2.92], "K": [3.08]}, "r2SCAN_splitting_of_top_two_valence_bands_by_strain_and_the_cells_low_symmetry_eV": 0.118, "structure_before_relaxing": {"cell_A": [[10.31, 0.0, 0.0], [0.0, 6.344, 0.0], [0.0, -3.172, 5.647]], "symbols": ["Al", "N", "Ga", "N", "Ga", "N", "Al", "N", "In", "N", "Ga", "N", "Ga", "N", "In", "N", "Ga", "N", "In", "N", "Ga", "N", "Ga", "N", "Ga", "N", "Al", "N", "Ga", "N", "Al", "N"], "positions_A": [[1.289, -0.0, 1.882], [3.222, -0.0, 1.882], [3.866, 1.586, 0.941], [0.644, 1.586, 0.941], [1.289, -1.586, 4.705], [3.222, -1.586, 4.705], [3.866, -0.0, 3.764], [0.644, -0.0, 3.764], [1.289, 3.172, 1.882], [3.222, 3.172, 1.882], [3.866, 4.758, 0.941], [0.644, 4.758, 0.941], [1.289, 1.586, 4.705], [3.222, 1.586, 4.705], [3.866, 3.172, 3.764], [0.644, 3.172, 3.764], [6.444, -0.0, 1.882], [8.377, -0.0, 1.882], [9.021, 1.586, 0.941], [5.799, 1.586, 0.941], [6.444, -1.586, 4.705], [8.377, -1.586, 4.705], [9.021, -0.0, 3.764], [5.799, -0.0, 3.764], [6.444, 3.172, 1.882], [8.377, 3.172, 1.882], [9.021, 4.758, 0.941], [5.799, 4.758, 0.941], [6.444, 1.586, 4.705], [8.377, 1.586, 4.705], [9.021, 3.172, 3.764], [5.799, 3.172, 3.764]]}, "structure_after_relaxing": {"cell_A": [[10.31, 0.0, 0.0], [0.0, 6.344, 0.0], [0.0, -3.172, 5.658]], "symbols": ["Al", "N", "Ga", "N", "Ga", "N", "Al", "N", "In", "N", "Ga", "N", "Ga", "N", "In", "N", "Ga", "N", "In", "N", "Ga", "N", "Ga", "N", "Ga", "N", "Al", "N", "Ga", "N", "Al", "N"], "positions_A": [[1.31, -0.011, 1.88], [3.223, -0.019, 1.946], [3.873, 1.565, 0.924], [0.779, 1.457, 0.897], [1.28, -1.572, 4.716], [3.218, -1.474, 4.755], [3.818, 0.001, 3.782], [0.669, 0.005, 3.696], [1.255, 3.207, 1.913], [3.348, 3.169, 1.791], [3.877, 4.763, 0.918], [0.547, 4.909, 0.911], [1.211, 1.585, 4.748], [3.156, 1.451, 4.777], [3.898, 3.144, 3.792], [0.54, 3.182, 3.892], [6.391, -0.015, 1.911], [8.31, -0.13, 1.951], [8.989, 1.556, 0.918], [5.849, 1.582, 0.916], [6.439, -1.556, 4.69], [8.357, -1.59, 4.585], [9.023, -0.0, 3.744], [5.721, 0.017, 3.763], [6.467, 3.192, 1.873], [8.421, 3.293, 1.963], [8.98, 4.78, 0.953], [5.819, 4.764, 0.903], [6.489, 1.558, 4.719], [8.439, 1.6, 4.757], [8.959, 3.18, 3.781], [5.994, 3.157, 3.755]]}}, "superlattice_before_relaxing": {"cell_A": [[10.31, 0.0, 0.0], [0.0, 6.344, 0.0], [0.0, 0.0, 22.301]], "symbols": ["Al", "N", "Ga", "N", "Ga", "N", "Al", "N", "Ga", "N", "Ga", "N", "Ga", "N", "Ga", "N", "Ga", "N", "Ga", "N", "Ga", "N", "Ga", "N", "Ga", "N", "Ga", "N", "Ga", "N", "Ga", "N", "Al", "N", "Ga", "N", "Ga", "N", "Al", "N", "Ga", "N", "Ga", "N", "Ga", "N", "Ga", "N", "Ga", "N", "Ga", "N", "Ga", "N", "Ga", "N", "Ga", "N", "Ga", "N", "Ga", "N", "Ga", "N", "Al", "N", "Ga", "N", "Ga", "N", "Al", "N", "In", "N", "Ga", "N", "Ga", "N", "In", "N", "Ga", "N", "In", "N", "Ga", "N", "Ga", "N", "Ga", "N", "Al", "N", "Ga", "N", "Al", "N", "Al", "N", "Ga", "N", "Ga", "N", "Al", "N", "In", "N", "Ga", "N", "Ga", "N", "In", "N", "Ga", "N", "In", "N", "Ga", "N", "Ga", "N", "Ga", "N", "Al", "N", "Ga", "N", "Al", "N"], "positions_A": [[1.292, -0.0, 1.834], [3.191, 6.344, 1.872], [3.851, 1.579, 0.919], [0.674, 1.548, 0.934], [1.293, 4.762, 4.577], [3.246, 4.792, 4.558], [3.845, -0.0, 3.656], [0.669, 0.0, 3.621], [1.283, 3.172, 1.83], [3.226, 3.172, 1.832], [3.851, 4.765, 0.919], [0.674, 4.796, 0.934], [1.293, 1.582, 4.577], [3.246, 1.552, 4.558], [3.861, 3.172, 3.664], [0.653, 3.172, 3.665], [6.43, -0.0, 1.838], [8.376, -0.0, 1.833], [9.026, 1.582, 0.916], [5.8, 1.584, 0.916], [6.429, 4.767, 4.574], [8.382, 4.763, 4.578], [9.028, 0.0, 3.659], [5.742, -0.0, 3.659], [6.439, 3.172, 1.829], [8.391, 3.172, 1.827], [9.026, 4.762, 0.916], [5.8, 4.76, 0.916], [6.429, 1.577, 4.574], [8.382, 1.581, 4.578], [9.015, 3.172, 3.664], [5.809, 3.172, 3.662], [1.292, 3.172, 7.327], [3.191, 3.172, 7.366], [3.851, 4.751, 6.412], [0.674, 4.72, 6.427], [1.293, 1.59, 10.07], [3.246, 1.62, 10.051], [3.845, 3.172, 9.149], [0.669, 3.172, 9.114], [1.283, 0.0, 7.323], [3.226, 0.0, 7.325], [3.851, 1.593, 6.412], [0.674, 1.624, 6.427], [1.293, 4.754, 10.07], [3.246, 4.724, 10.051], [3.861, 6.344, 9.157], [0.653, 0.0, 9.158], [6.43, 3.172, 7.331], [8.376, 3.172, 7.326], [9.026, 4.754, 6.409], [5.8, 4.756, 6.409], [6.429, 1.595, 10.067], [8.382, 1.591, 10.071], [9.028, 3.172, 9.152], [5.742, 3.172, 9.152], [6.439, 0.0, 7.322], [8.391, 0.0, 7.32], [9.026, 1.59, 6.409], [5.8, 1.588, 6.409], [6.429, 4.749, 10.067], [8.382, 4.753, 10.071], [9.015, 6.344, 9.157], [5.809, 0.0, 9.155], [1.31, 6.333, 12.866], [3.223, 6.325, 12.932], [3.873, 1.565, 11.91], [0.779, 1.457, 11.883], [1.28, 4.772, 15.702], [3.218, 4.87, 15.741], [3.818, 0.001, 14.769], [0.669, 0.005, 14.682], [1.255, 3.207, 12.899], [3.348, 3.169, 12.777], [3.877, 4.763, 11.904], [0.547, 4.909, 11.897], [1.211, 1.585, 15.734], [3.156, 1.451, 15.763], [3.898, 3.144, 14.778], [0.54, 3.182, 14.878], [6.391, 6.329, 12.897], [8.31, 6.214, 12.937], [8.989, 1.556, 11.904], [5.849, 1.582, 11.902], [6.439, 4.788, 15.676], [8.357, 4.754, 15.571], [9.023, 6.344, 14.73], [5.721, 0.017, 14.749], [6.467, 3.192, 12.859], [8.421, 3.293, 12.949], [8.98, 4.78, 11.939], [5.819, 4.764, 11.89], [6.489, 1.558, 15.705], [8.439, 1.6, 15.743], [8.959, 3.18, 14.767], [5.994, 3.157, 14.741], [1.31, 3.161, 18.524], [3.223, 3.153, 18.59], [3.873, 4.737, 17.568], [0.779, 4.629, 17.541], [1.28, 1.6, 21.36], [3.218, 1.698, 21.399], [3.818, 3.173, 20.426], [0.669, 3.177, 20.34], [1.255, 0.035, 18.557], [3.348, 6.341, 18.435], [3.877, 1.591, 17.562], [0.547, 1.737, 17.555], [1.211, 4.757, 21.391], [3.156, 4.623, 21.42], [3.898, 6.316, 20.435], [0.54, 0.01, 20.535], [6.391, 3.157, 18.555], [8.31, 3.042, 18.595], [8.989, 4.728, 17.561], [5.849, 4.754, 17.559], [6.439, 1.616, 21.334], [8.357, 1.582, 21.229], [9.023, 3.172, 20.388], [5.721, 3.189, 20.407], [6.467, 0.02, 18.516], [8.421, 0.121, 18.607], [8.98, 1.608, 17.596], [5.819, 1.592, 17.547], [6.489, 4.73, 21.363], [8.439, 4.772, 21.4], [8.959, 0.008, 20.425], [5.994, 6.329, 20.398]]}, "superlattice_after_relaxing": {"cell_A": [[10.31, 0.0, 0.0], [0.0, 6.344, 0.0], [0.0, 0.0, 22.301]], "symbols": ["Al", "N", "Ga", "N", "Ga", "N", "Al", "N", "Ga", "N", "Ga", "N", "Ga", "N", "Ga", "N", "Ga", "N", "Ga", "N", "Ga", "N", "Ga", "N", "Ga", "N", "Ga", "N", "Ga", "N", "Ga", "N", "Al", "N", "Ga", "N", "Ga", "N", "Al", "N", "Ga", "N", "Ga", "N", "Ga", "N", "Ga", "N", "Ga", "N", "Ga", "N", "Ga", "N", "Ga", "N", "Ga", "N", "Ga", "N", "Ga", "N", "Ga", "N", "Al", "N", "Ga", "N", "Ga", "N", "Al", "N", "In", "N", "Ga", "N", "Ga", "N", "In", "N", "Ga", "N", "In", "N", "Ga", "N", "Ga", "N", "Ga", "N", "Al", "N", "Ga", "N", "Al", "N", "Al", "N", "Ga", "N", "Ga", "N", "Al", "N", "In", "N", "Ga", "N", "Ga", "N", "In", "N", "Ga", "N", "In", "N", "Ga", "N", "Ga", "N", "Ga", "N", "Al", "N", "Ga", "N", "Al", "N"], "positions_A": [[1.282, -0.002, 1.821], [3.185, 6.341, 1.856], [3.834, 1.598, 0.923], [0.661, 1.561, 0.949], [1.288, 4.762, 4.566], [3.242, 4.796, 4.554], [3.837, 0.0, 3.645], [0.664, 0.001, 3.61], [1.278, 3.173, 1.842], [3.221, 3.171, 1.861], [3.836, 4.741, 0.918], [0.659, 4.782, 0.942], [1.286, 1.583, 4.571], [3.242, 1.548, 4.559], [3.859, 3.171, 3.677], [0.643, 3.172, 3.667], [6.416, -0.002, 1.805], [8.363, -0.005, 1.808], [9.019, 1.582, 0.905], [5.788, 1.585, 0.871], [6.423, 4.768, 4.558], [8.375, 4.764, 4.55], [9.021, 0.0, 3.636], [5.735, 0.001, 3.635], [6.427, 3.171, 1.804], [8.376, 3.175, 1.804], [9.017, 4.759, 0.879], [5.794, 4.756, 0.863], [6.425, 1.576, 4.563], [8.378, 1.581, 4.565], [9.006, 3.172, 3.644], [5.806, 3.171, 3.644], [1.288, 3.178, 7.326], [3.188, 3.175, 7.37], [3.848, 4.751, 6.405], [0.672, 4.719, 6.413], [1.333, 1.574, 10.034], [3.286, 1.608, 10.042], [3.842, 3.185, 9.157], [0.675, 3.18, 9.123], [1.28, -0.0, 7.298], [3.224, -0.001, 7.314], [3.85, 1.595, 6.413], [0.67, 1.631, 6.421], [1.272, 4.785, 10.078], [3.232, 4.739, 10.065], [3.862, 6.332, 9.139], [0.65, 0.005, 9.12], [6.428, 3.179, 7.334], [8.375, 3.192, 7.309], [9.025, 4.755, 6.376], [5.795, 4.756, 6.397], [6.394, 1.594, 10.056], [8.321, 1.596, 9.918], [9.026, 3.201, 9.136], [5.735, 3.194, 9.162], [6.438, -0.004, 7.318], [8.388, -0.014, 7.296], [9.02, 1.594, 6.404], [5.801, 1.591, 6.408], [6.443, 4.756, 10.099], [8.402, 4.758, 10.157], [9.012, 6.325, 9.131], [5.805, -0.016, 9.157], [1.317, 6.334, 12.876], [3.227, 6.331, 12.948], [3.89, 1.546, 11.904], [0.788, 1.441, 11.865], [1.285, 4.771, 15.712], [3.224, 4.867, 15.745], [3.825, 0.002, 14.78], [0.675, 0.005, 14.691], [1.248, 3.2, 12.885], [3.344, 3.171, 12.735], [3.89, 4.79, 11.903], [0.562, 4.921, 11.889], [1.221, 1.583, 15.74], [3.165, 1.459, 15.76], [3.893, 3.149, 14.75], [0.554, 3.18, 14.877], [6.406, 6.332, 12.933], [8.326, 6.223, 12.962], [8.992, 1.556, 11.906], [5.861, 1.581, 11.947], [6.443, 4.785, 15.695], [8.367, 4.752, 15.599], [9.031, 6.344, 14.755], [5.728, 0.016, 14.775], [6.482, 3.192, 12.886], [8.44, 3.29, 12.973], [8.991, 4.785, 11.975], [5.825, 4.768, 11.946], [6.491, 1.561, 15.719], [8.444, 1.602, 15.759], [8.972, 3.18, 14.789], [5.992, 3.158, 14.76], [1.313, 3.156, 18.523], [3.225, 3.15, 18.586], [3.876, 4.738, 17.575], [0.781, 4.632, 17.553], [1.238, 1.617, 21.395], [3.175, 1.717, 21.407], [3.82, 3.164, 20.417], [0.662, 3.168, 20.33], [1.256, 0.033, 18.588], [3.351, 6.342, 18.448], [3.878, 1.588, 17.562], [0.556, 1.728, 17.562], [1.236, 4.723, 21.385], [3.174, 4.616, 21.401], [3.899, 6.34, 20.457], [0.546, 0.0, 20.58], [6.393, 3.148, 18.555], [8.312, 3.023, 18.612], [8.989, 4.726, 17.599], [5.856, 4.753, 17.574], [6.47, 1.615, 21.346], [8.412, 1.573, 21.37], [9.022, 3.142, 20.404], [5.725, 3.167, 20.398], [6.472, 0.023, 18.524], [8.431, 0.135, 18.633], [8.989, 1.604, 17.605], [5.82, 1.587, 17.552], [6.473, 4.722, 21.333], [8.419, 4.762, 21.315], [8.967, 0.021, 20.453], [5.999, 6.344, 20.398]]}, "run_times": ["r²SCAN+rVV10 relaxation of a strained layer in VASP, 2 runs (32 atoms): 1,295 to 1,499 s each on 16 vCPUs (AMD EPYC, Intel Xeon).", "r²SCAN and HSE06 levels of a strained layer in VASP, 2 runs (32 atoms): 2,766 to 3,312 s each on 16 vCPUs (AMD EPYC).", "r²SCAN levels of a strained layer, without and with spin–orbit coupling, in VASP, 2 runs (32 atoms): 1,105 to 1,164 s each on 16 vCPUs (AMD EPYC, Intel Xeon).", "r²SCAN relaxation of the superlattice in VASP (128 atoms): 1,550 s on 60 vCPUs (AMD EPYC)."]}